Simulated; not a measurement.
{"formula": "Ti4NiSb2", "space_group": "I4/mcm", "property": "Bader charges", "method": {"name": "r²SCAN, with Bader's analysis of the density", "program": "our DFT code", "known_error": "In our tests on over 100 crystals, our DFT code's and VASP's mean charges of an element differed by 0.01 e in the median, and by about 0.3 e at most, in perchlorates, where our DFT code's match a calculation with all the electrons."}, "notes": ["A Bader charge is not an oxidation state: in a salt it's usually smaller, and in an alloy it also counts how the atoms share the space.", "Our own script averages the atoms' charges, and gives any maximum of the density on a bond between two like atoms of a non-metal or metalloid to those atoms.", "Electrons between the atoms, as in an electride, count as an atom's unless the density has a maximum there.", "The values leave out spin–orbit coupling.", "The remaining notes are on the crystal's structure and ground state.", "r²SCAN can give a metal moments that are too large, or that the real one lacks, and can choose the wrong order."], "structure": {"cell": {"a": 10.405, "c": 4.787}, "sites": [["Ti", "16k", 0.0797, 0.2036, 0], ["Ni", "4a", 0, 0, 0.25], ["Sb", "8h", 0.1456, 0.6456, 0]], "relaxed_in": "r²SCAN", "starting_structure": "a calculated one, made by putting other elements into a structure from the Materials Project or the Crystallography Open Database and relaxing it with the learned potential PET-OMat"}, "values": {"mean_charges_e": {"Ti": 1.11, "Ni": -1.67, "Sb": -1.39}, "mean_basin_volumes_Å3": {"Ti": 12.0, "Ni": 17.4, "Sb": 32.1}}, "ground_state": {"method": "r²SCAN", "program": "our DFT code", "energy_above_hull_meV_per_atom": 41, "magnetic_order": "antiferromagnetic"}, "run_times": {"this_property": ["Our DFT code, r²SCAN single point with Bader charges (28 atoms, 160 k-points, spin-polarised): 76 s on 16 vCPUs (AMD EPYC)."]}}